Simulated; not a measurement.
{"material": "amorphous SiO₂/largely crystalline HfO₂ with an oxide layer of 75% Dy and 25% Sr", "family": "dipole layers between amorphous silica and largely crystalline hafnia", "design": {"dopant": "Dy", "codopant": "Sr", "share": 25}, "added_cations_1e14_per_cm2": {"Dy": 5.44, "Sr": 1.81}, "method": "Learned potentials made this structure. NEP89 quenched the two films, and PET-MAD relaxed them, and then, with every mass set to 25 u, melted the middle of the stack at 5000 K, held it at 3200 K for 4.5 ps, cooled it to 1400 K in 9 ps and then to 100 K, and relaxed it. r²SCAN in our DFT code at 500 eV (PAW, Γ point, dipole correction) then relaxed it for up to 12 steps, towards 0.12 eV/Å. Atoms tagged 0 stayed where the potentials put them, and those tagged 2 moved as one body. The undoped stacks' and crystalline oxides' values were calculated beforehand in our DFT code, with the same PAW files. A threshold shift is the vacuum step of a blank, which is the same stack with a layer of HfO₂, less this stack's. The learned potential is poor for open 4f shells, so it melted Y in place of Dy, and only the DFT relaxation tells the two apart. There Dy is trivalent, with its 4f electrons held in the core, so their levels are left out of the gap.", "check_against_measurements": "This method missed its check: for six elements, differences between mean shifts were 0.32 V off, where 0.25 was allowed and predicting no change gives 0.44. That supports a large change's direction, and not its size. The other quantities are unchecked. Measured with Dy alone, in other stacks: about −0.25 V from a 1 nm cap, of which an unknown share reached the interface (Van Elshocht et al., Journal of Vacuum Science and Technology B 27, 209, 2009). Measured with Sr alone, in other stacks: the most negative of five caps of unknown dose (Kirsch et al., Applied Physics Letters, 2008), whose shifts were 0.25 to 0.6 V in size (Sivasubramani et al., VLSI Symposium 2007).", "limits": "There is no silicon channel, gate metal or fixed charge, and the layer was put at the interface by hand. The potentials have no explicit long-range electrostatics. PET-MAD's energies favour large dipoles more than r²SCAN's do, so it probably exaggerates differences between layers. The slab's free faces can set its gap. The melt's height is fixed by an assumed volume for each oxide, which the added thickness mostly repeats.", "note": "This is one small glass. Its step scatters from glass to glass by 0.6 to 1.2 V, depending on the layer, so only the mean of many is a prediction. A state's shares are as our DFT code divides it among the atoms, and another division would give other shares.", "caution": "Some of these results are doubtful; see the notes after them.", "zero_of_the_shifts": "The blank only adds HfO₂ to HfO₂, which should shift nothing, yet its vacuum step lies 0.26 ± 0.05 V from that of the stack with no layer, for an unknown cause. So the zero of these shifts is unsure by about that much, and those from the blank were mostly more negative than the measured ones.", "threshold_shift_of_all_cells_V": {"mean": -0.654, "standard_error": 0.077, "cells": 128, "mean_from_the_stack_with_no_layer": -0.39}, "r2SCAN": {"vacuum_step_hafnia_less_silica_eV": -0.869, "slab_gap_eV": 4.209, "highest_filled_state_shares": {"O": 0.94, "Si": 0.0, "Hf": 0.02, "Sr": 0.01, "Dy": 0.03}, "lowest_empty_state_shares": {"O": 0.62, "Si": 0.11, "Hf": 0.05, "Sr": 0.03, "Dy": 0.2}, "threshold_shift_V": -0.514, "largest_force_left_eV_per_angstrom": 0.117, "dopants": {"Dy": {"effective_coordination_number": 5.06, "oxygen_bond_angstrom": 2.257, "share_of_its_oxygens_on_Si": 0.48, "share_of_its_oxygens_on_Hf": 0.52}, "Sr": {"effective_coordination_number": 5.77, "oxygen_bond_angstrom": 2.539, "share_of_its_oxygens_on_Si": 0.18, "share_of_its_oxygens_on_Hf": 0.64}}, "Si_O_Si_bridges": 43, "oxygens_on_one_Si": 10, "O_O_bonds": 0}, "structure_from_the_learned_potentials": {"cell_angstrom": [10.5, 10.5, 29.0], "elements": "O O O O O O O O Si O Si O O O Si O Si O O Si O Si O O Si Si Si O O O Si O O O Si O Si O O O Si O O O O O O O O Si Si Si Si O Si O O O O Si O O Si O Si O Si O O O Si Si Hf O O Hf Hf O O O O Hf O O O O O Hf O Hf O O O O Hf O O Hf O Hf O Hf O O O O O O Hf O O O O Hf Hf Hf O Hf O O Hf O O O Hf O Hf O O O Hf Hf O O Hf O Hf O O O Hf O Hf O Sr O Dy Dy O Dy Dy O Dy O Dy O O O Sr O O O O", "tags": "0010101011011011001010000001111001010101011010001010001011110011101010112121222212122121111211212112121222112222121121221121221221221121111212111111111111111111111", "positions_angstrom": [[5.346, 7.885, 5.403], [6.791, 5.822, 5.804], [6.824, 9.214, 18.218], [0.037, 2.566, 6.619], [7.915, 8.656, 15.062], [3.437, 4.273, 8.038], [9.65, 6.736, 14.064], [1.665, 0.792, 5.651], [2.939, 10.027, 14.23], [6.585, 0.799, 10.14], [1.586, 2.216, 6.413], [7.132, 5.013, 9.57], [6.288, 0.465, 13.737], [2.336, 8.826, 7.15], [7.403, 10.175, 9.27], [2.164, 3.491, 10.209], [7.77, 0.373, 6.252], [4.191, 5.452, 5.78], [6.264, 3.232, 11.175], [1.474, 7.513, 7.626], [4.612, 1.312, 11.719], [8.383, 5.905, 6.073], [7.542, 0.557, 7.848], [5.347, 9.317, 7.6], [9.937, 8.491, 5.863], [5.214, 8.133, 8.714], [2.143, 9.734, 5.788], [9.45, 2.92, 11.692], [3.567, 1.121, 14.109], [3.923, 8.296, 9.75], [10.18, 9.564, 10.862], [5.153, 6.782, 7.799], [8.458, 3.424, 7.939], [1.422, 2.411, 12.443], [2.932, 2.97, 8.853], [2.352, 7.488, 11.766], [5.375, 6.476, 6.202], [1.242, 3.001, 15.383], [8.534, 5.994, 7.698], [2.551, 6.799, 14.415], [9.028, 3.075, 6.441], [0.11, 0.688, 16.241], [9.75, 4.835, 9.836], [8.937, 9.77, 5.953], [0.648, 4.885, 11.98], [9.098, 7.178, 5.327], [3.725, 9.862, 5.348], [1.899, 6.135, 6.846], [8.903, 9.769, 9.823], [8.52, 4.809, 8.809], [4.838, 0.575, 13.099], [2.922, 4.879, 6.607], [5.168, 9.394, 5.971], [10.449, 7.977, 7.318], [10.421, 2.051, 15.386], [0.84, 8.941, 5.084], [6.601, 8.688, 9.484], [10.312, 0.514, 11.524], [1.19, 9.3, 10.228], [10.414, 1.812, 12.405], [6.382, 10.398, 5.538], [2.355, 1.893, 7.8], [2.326, 8.1, 10.27], [4.375, 2.316, 9.394], [5.492, 1.951, 10.509], [8.192, 1.866, 5.744], [1.947, 3.823, 11.82], [2.261, 3.598, 5.816], [1.728, 7.089, 9.154], [8.988, 4.465, 5.589], [9.667, 4.49, 11.419], [6.741, 4.782, 11.112], [3.814, 2.327, 23.49], [6.763, 2.442, 18.154], [2.525, 4.08, 23.86], [5.175, 3.876, 18.569], [1.149, 4.079, 22.391], [0.027, 9.329, 22.094], [7.806, 5.822, 21.9], [7.801, 9.324, 21.899], [1.537, 9.64, 13.617], [3.811, 9.327, 23.491], [8.645, 6.279, 17.042], [5.28, 5.828, 22.093], [4.965, 7.577, 23.912], [1.188, 4.093, 20.287], [2.553, 9.327, 21.908], [9.276, 7.979, 16.343], [1.123, 2.243, 18.258], [7.891, 5.812, 19.73], [4.419, 9.613, 19.082], [7.771, 7.576, 23.852], [9.456, 9.237, 17.921], [4.208, 9.525, 13.187], [1.148, 7.58, 22.392], [6.583, 7.599, 20.297], [2.52, 0.577, 23.862], [2.598, 9.131, 19.808], [1.333, 7.609, 20.336], [3.817, 5.827, 23.488], [5.919, 7.185, 13.984], [6.4, 4.078, 22.386], [4.181, 1.957, 18.825], [10.212, 7.58, 23.916], [4.967, 4.078, 23.913], [2.523, 7.58, 23.864], [9.242, 0.746, 19.472], [8.962, 4.128, 19.34], [9.06, 9.327, 23.483], [2.557, 5.831, 21.907], [0.029, 2.329, 22.094], [5.276, 9.329, 22.096], [6.724, 0.626, 20.19], [9.061, 2.328, 23.484], [8.242, 9.224, 19.659], [2.385, 2.493, 19.729], [4.963, 0.578, 23.915], [5.419, 7.729, 18.639], [7.77, 0.58, 23.848], [10.21, 0.578, 23.912], [0.891, 7.676, 13.631], [4.388, 4.228, 16.792], [7.772, 4.08, 23.861], [1.607, 5.972, 17.829], [6.393, 0.579, 22.383], [7.803, 2.336, 21.9], [0.353, 0.333, 18.162], [0.032, 5.83, 22.099], [10.214, 4.077, 23.914], [1.635, 0.506, 20.164], [1.146, 0.579, 22.39], [9.061, 5.826, 23.486], [6.555, 3.981, 20.297], [3.589, 7.263, 19.247], [6.395, 7.579, 22.382], [3.589, 4.315, 19.646], [5.651, 0.58, 18.419], [4.955, 7.525, 16.698], [5.876, 0.514, 16.445], [2.555, 2.325, 21.908], [2.155, 5.828, 19.703], [5.277, 2.329, 22.095], [8.013, 2.408, 19.795], [9.03, 7.409, 19.787], [10.376, 4.395, 17.327], [3.16, 4.37, 12.743], [7.078, 1.921, 15.292], [4.102, 6.572, 12.824], [3.392, 9.46, 15.638], [7.992, 7.475, 13.074], [5.722, 9.063, 15.3], [9.849, 8.427, 11.989], [3.494, 3.331, 14.943], [5.74, 5.889, 11.596], [2.548, 7.589, 16.611], [6.235, 5.754, 18.431], [1.737, 9.346, 18.049], [0.632, 8.084, 15.645], [6.404, 5.568, 15.891], [5.722, 3.376, 14.68], [9.068, 2.809, 15.94], [9.89, 1.559, 13.897], [8.222, 5.157, 11.941]]}, "structure_after_r2SCAN": {"cell_angstrom": [10.5, 10.5, 29.0], "elements": "O O O O O O O O Si O Si O O O Si O Si O O Si O Si O O Si Si Si O O O Si O O O Si O Si O O O Si O O O O O O O O Si Si Si Si O Si O O O O Si O O Si O Si O Si O O O Si Si Hf O O Hf Hf O O O O Hf O O O O O Hf O Hf O O O O Hf O O Hf O Hf O Hf O O O O O O Hf O O O O Hf Hf Hf O Hf O O Hf O O O Hf O Hf O O O Hf Hf O O Hf O Hf O O O Hf O Hf O Sr O Dy Dy O Dy Dy O Dy O Dy O O O Sr O O O O", "tags": "0010101011011011001010000001111001010101011010001010001011110011101010112121222212122121111211212112121222112222121121221121221221221121111212111111111111111111111", "positions_angstrom": [[5.346, 7.885, 5.403], [6.791, 5.822, 5.804], [6.579, 8.964, 18.053], [0.037, 2.566, 6.619], [7.778, 8.519, 14.938], [3.437, 4.273, 8.038], [9.51, 6.609, 13.952], [1.665, 0.792, 5.651], [2.813, 9.844, 14.141], [6.548, 0.721, 10.124], [1.586, 2.216, 6.413], [7.11, 4.948, 9.542], [6.178, 0.282, 13.661], [2.336, 8.826, 7.15], [7.395, 10.139, 9.243], [2.107, 3.481, 10.173], [7.77, 0.373, 6.252], [4.191, 5.452, 5.78], [6.242, 3.124, 11.161], [1.474, 7.513, 7.626], [4.537, 1.189, 11.665], [8.383, 5.905, 6.073], [7.542, 0.557, 7.848], [5.347, 9.317, 7.6], [9.937, 8.491, 5.863], [5.214, 8.133, 8.714], [2.143, 9.734, 5.788], [9.399, 2.852, 11.598], [3.446, 0.932, 14.031], [3.913, 8.288, 9.736], [10.15, 9.478, 10.788], [5.153, 6.782, 7.799], [8.458, 3.424, 7.939], [1.351, 2.326, 12.374], [2.932, 2.97, 8.853], [2.31, 7.394, 11.714], [5.375, 6.476, 6.202], [1.053, 2.771, 15.294], [8.534, 5.994, 7.698], [2.403, 6.582, 14.333], [9.028, 3.075, 6.441], [-0.134, 0.446, 16.111], [9.723, 4.871, 9.86], [8.937, 9.77, 5.953], [0.572, 4.816, 12.007], [9.098, 7.178, 5.327], [3.725, 9.862, 5.348], [1.899, 6.135, 6.846], [8.896, 9.697, 9.727], [8.52, 4.809, 8.809], [4.728, 0.408, 13.031], [2.922, 4.879, 6.607], [5.168, 9.394, 5.971], [10.449, 7.977, 7.318], [10.233, 1.825, 15.27], [0.84, 8.941, 5.084], [6.599, 8.651, 9.473], [10.272, 0.449, 11.388], [1.175, 9.239, 10.184], [10.343, 1.72, 12.303], [6.382, 10.398, 5.538], [2.355, 1.893, 7.8], [2.321, 8.058, 10.25], [4.356, 2.296, 9.39], [5.45, 1.863, 10.501], [8.192, 1.866, 5.744], [1.862, 3.752, 11.782], [2.261, 3.598, 5.816], [1.734, 7.046, 9.133], [8.988, 4.465, 5.589], [9.592, 4.436, 11.419], [6.673, 4.684, 11.064], [3.558, 2.07, 23.332], [6.517, 2.198, 17.981], [2.269, 3.824, 23.702], [4.932, 3.635, 18.414], [0.892, 3.822, 22.232], [-0.23, 9.073, 21.936], [7.55, 5.566, 21.742], [7.544, 9.067, 21.741], [1.422, 9.47, 13.5], [3.554, 9.07, 23.333], [8.445, 6.074, 16.832], [5.023, 5.571, 21.934], [4.708, 7.32, 23.753], [0.94, 3.85, 20.124], [2.296, 9.071, 21.75], [9.132, 7.766, 16.182], [0.886, 2.0, 18.114], [7.636, 5.567, 19.6], [4.187, 9.352, 18.964], [7.514, 7.319, 23.694], [9.234, 8.985, 17.797], [4.103, 9.353, 13.104], [0.891, 7.323, 22.234], [6.312, 7.33, 20.145], [2.263, 0.321, 23.704], [2.352, 8.878, 19.649], [1.102, 7.353, 20.178], [3.56, 5.57, 23.33], [5.825, 7.008, 13.875], [6.143, 3.822, 22.227], [3.934, 1.721, 18.676], [9.955, 7.323, 23.757], [4.71, 3.821, 23.755], [2.266, 7.324, 23.706], [8.983, 0.512, 19.322], [8.694, 3.883, 19.186], [8.803, 9.07, 23.325], [2.3, 5.574, 21.749], [-0.228, 2.073, 21.936], [5.019, 9.073, 21.937], [6.471, 0.375, 20.033], [8.805, 2.072, 23.326], [7.99, 8.99, 19.503], [2.138, 2.251, 19.578], [4.706, 0.322, 23.757], [5.185, 7.48, 18.478], [7.513, 0.323, 23.69], [9.953, 0.322, 23.754], [0.781, 7.504, 13.545], [4.134, 4.048, 16.66], [7.516, 3.824, 23.703], [1.343, 5.729, 17.675], [6.136, 0.322, 22.225], [7.546, 2.08, 21.742], [0.116, 0.088, 18.033], [-0.225, 5.574, 21.941], [9.957, 3.82, 23.756], [1.375, 0.253, 20.008], [0.889, 0.322, 22.232], [8.804, 5.57, 23.328], [6.292, 3.722, 20.14], [3.309, 7.025, 18.97], [6.139, 7.322, 22.224], [3.347, 4.073, 19.489], [5.381, 0.335, 18.288], [4.776, 7.273, 16.535], [5.631, 0.279, 16.331], [2.298, 2.068, 21.75], [1.915, 5.577, 19.535], [5.02, 2.073, 21.937], [7.756, 2.164, 19.638], [8.76, 7.168, 19.645], [10.137, 4.168, 17.193], [3.085, 4.256, 12.706], [6.87, 1.703, 15.258], [4.004, 6.417, 12.77], [3.236, 9.237, 15.538], [7.879, 7.416, 12.983], [5.565, 8.841, 15.207], [9.779, 8.329, 11.885], [3.297, 3.142, 14.834], [5.603, 5.746, 11.485], [2.385, 7.347, 16.52], [6.014, 5.5, 18.274], [1.507, 9.114, 17.897], [0.504, 7.92, 15.527], [6.243, 5.329, 15.743], [5.537, 3.152, 14.597], [8.871, 2.587, 15.796], [9.781, 1.374, 13.754], [8.126, 5.065, 11.929]]}, "notes_on_the_results": {"known_limit": "Where our DFT code holds a lanthanide's 4f shell in the core, it uses pslibrary's PAW files with an added f projector. That projector was set by agreement with VASP, so a repeat in VASP isn't wholly independent. "}, "run_times": ["melt and quench of 2 cells with the learned potential PET-MAD, 64 runs (163 atoms): 3,008 to 5,317 s each on 4 vCPUs (AMD EPYC, Intel Xeon).", "r²SCAN relaxation in our DFT code, 128 runs (163 atoms): 132 to 800 s each on 16 vCPUs (AMD EPYC, Intel Xeon).", "HSE06 single point in our DFT code, 4 runs (163 atoms): 485 to 1,202 s each on 16 vCPUs (AMD EPYC, Intel Xeon)."]}